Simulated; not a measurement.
{"material": "amorphous Ge₁₄Te₇₃Se₁₃", "family": "infrared chalcogenide glasses", "design": {"base": "Te", "second": "Ge", "second_percent": 14, "third": "Se", "third_percent": 13, "fourth": null, "fourth_percent": 0}, "nominal_atomic_percent": {"Ge": 14.0, "Se": 13.0, "Te": 73.0}, "method": "One cell of this glass, which learned potentials quenched from the melt and DFT then relaxed. One cell's values scatter about the glass's. The melts were cooled under a load, which was chosen to bring six trial glasses near their measured densities. So fast a quench leaves more disorder than a real glass has, and the composition may really crystallise or unmix. VASP then calculated the cells in r²SCAN+rVV10 at one k-point, without spin. A cell counts as relaxed if no force is over 0.15 eV/Å. A learned potential proposes how the ions follow a strain or a field, and directions in which it slides are pinned. That can leave one cell's modulus a fifth too high. The moduli are Voigt's averages, an upper bound. Neighbours are counted within 0.4 Å of the sum of their covalent radii but not across four-membered rings, and their means are over the atoms. The mean bond length averages each kind of bond's median. The formation energy is from the elements' crystals and molecules, whose runs had their own cutoff and k-meshes, with no correction. The electrons' responses are plain r²SCAN's. The spectrum is of independent electrons on a finer mesh, with the empty bands raised by HSE06's shift. Tauc's line is fitted where α is 100,000 to 400,000 per cm. The index is at 1550 nm, from that spectrum alone. The index leaves out the defects' absorption, below the Tauc gap or under 0.25 eV in r²SCAN. A nearly gapless cell's index can be a fifth from the others'.", "check_against_measurements": {"summary": "Against measurements on chalcogenide films and glasses, this method's mean error, and its root-mean-square error in a change, were: density 3% low and 4% (32 cases, and 1 with no value); Young's modulus 14% low and 20% (32 cases); index 7% high and 11% (18 cases); dielectric constant κ 4% high and 24% (8 cases, and 2 with no value); Tauc gap 22% low and 29% (27 cases). Over amorphous materials of all sorts, they were 1% high and 2% for 50 bond lengths, and 1% high and 13% for 53 coordination numbers. Between like materials the Tauc gap did no better than predicting no change. There were too few cases to judge dielectric constant κ. No formation energy or thermal conductivity was compared.", "properties": {"density": {"bar": "met", "least_change_taken_as_resolved": "10%"}, "Young's modulus": {"bar": "missed, with an error in a change of 20%, against a bar of 13% and 44% for predicting no change", "least_change_taken_as_resolved": "22%"}, "refractive index": {"bar": "missed, with an error in a change of 11%, against a bar of 3.5% and 22% for predicting no change", "least_change_taken_as_resolved": "13%"}, "mean bond length": {"bar": "missed, with an error in a change of 2.7% among films, against a bar of 2% and 22% for predicting no change", "least_change_taken_as_resolved": "4%"}, "mean coordination number": {"bar": "missed, with an error in a change of 13% (15% among films), against a bar of 10% and 69% for predicting no change", "least_change_taken_as_resolved": "17%"}}, "failed": {"Tauc gap, between like materials": "an error in a change of 29%, against a bar of 9% and 24% for predicting no change"}}, "atoms_in_the_cell": {"Ge": 14, "Se": 13, "Te": 73}, "density_g_per_cm3": 5.466, "youngs_modulus_gpa": 20.908, "mean_coordination": 2.44, "mean_bond_length_angstrom": 2.703, "formation_energy_ev_per_atom": 0.053, "refractive_index": 4.562, "tauc_gap_ev": 0.662, "bulk_modulus_gpa": 16.504, "shear_modulus_gpa": 8.111, "hse06_gap_between_levels_at_gamma_ev": 0.379, "failures": ["It gave no response to a field. Its gap in r²SCAN is under 0.25 eV, which is too narrow for a finite field."], "structure_from_the_learned_potential": {"cubic_cell_side_angstrom": 15.038, "positions_angstrom": {"Ge": [[12.415, 4.484, 5.934], [14.728, 7.218, 13.739], [14.463, 6.806, 7.98], [3.945, 13.166, 14.118], [1.619, 12.234, 14.355], [10.982, 7.362, 8.271], [13.458, 10.46, 6.329], [1.443, 0.957, 13.352], [0.158, 1.43, 1.747], [3.631, 11.883, 2.999], [3.059, 8.556, 13.042], [1.55, 8.909, 1.477], [1.057, 14.346, 4.348], [0.618, 2.93, 5.819]], "Se": [[12.915, 5.702, 13.506], [8.929, 4.328, 11.216], [12.777, 6.697, 9.651], [3.638, 8.935, 0.278], [13.683, 2.858, 7.18], [0.167, 13.963, 13.509], [1.996, 15.023, 2.255], [13.825, 14.691, 4.476], [0.01, 7.158, 1.045], [11.304, 9.426, 7.139], [3.289, 3.743, 3.585], [13.842, 6.358, 5.699], [0.684, 2.681, 14.836]], "Te": [[13.642, 14.573, 8.32], [5.938, 12.582, 0.684], [6.89, 10.036, 13.347], [12.453, 4.837, 1.002], [12.16, 1.139, 14.197], [5.686, 3.825, 0.826], [9.879, 13.591, 1.864], [8.534, 6.436, 13.579], [2.385, 12.591, 7.508], [6.078, 4.944, 13.419], [0.337, 11.239, 1.396], [10.723, 14.7, 4.804], [7.389, 8.183, 0.381], [8.842, 7.666, 9.865], [10.56, 10.282, 10.917], [8.947, 2.945, 3.918], [0.02, 3.592, 3.338], [10.068, 2.092, 8.186], [11.637, 11.413, 3.042], [5.898, 7.061, 7.203], [5.007, 13.617, 4.57], [2.316, 4.83, 6.482], [10.697, 7.066, 2.919], [8.383, 0.785, 5.839], [5.222, 0.679, 9.916], [4.642, 12.216, 11.801], [13.888, 9.495, 12.764], [1.561, 11.78, 4.878], [1.121, 2.187, 11.0], [7.843, 10.599, 3.087], [9.411, 14.558, 9.168], [9.836, 12.016, 14.543], [7.107, 3.529, 8.851], [3.822, 5.664, 2.038], [11.309, 3.144, 10.59], [10.131, 5.334, 6.843], [3.311, 8.195, 7.29], [7.686, 12.209, 5.416], [4.054, 2.955, 11.512], [5.308, 8.41, 11.73], [4.832, 9.529, 3.61], [4.513, 10.862, 8.012], [7.99, 11.8, 10.036], [7.957, 2.28, 12.645], [6.974, 6.409, 4.492], [5.993, 14.857, 2.319], [2.304, 8.173, 3.854], [10.472, 12.319, 6.209], [12.137, 12.436, 11.787], [7.774, 14.129, 13.342], [10.488, 3.229, 14.838], [5.495, 2.143, 6.932], [3.928, 0.704, 14.109], [1.526, 10.588, 12.203], [9.843, 0.31, 11.869], [4.845, 4.989, 9.727], [5.888, 3.435, 4.447], [1.238, 5.22, 8.968], [8.957, 8.504, 4.657], [2.121, 0.849, 6.194], [11.897, 3.15, 3.705], [3.04, 14.081, 10.52], [11.201, 8.172, 12.705], [7.443, 9.438, 8.216], [13.491, 9.318, 3.854], [1.826, 6.341, 12.537], [13.483, 0.986, 10.663], [8.542, 5.416, 2.119], [6.299, 13.278, 8.245], [11.512, 10.051, 0.658], [13.992, 12.215, 9.7], [12.903, 0.118, 1.727], [0.343, 9.211, 7.825]]}}, "structure_relaxed_by_dft": {"cubic_cell_side_angstrom": 15.111, "positions_angstrom": {"Ge": [[12.534, 4.66, 5.787], [14.849, 7.105, 13.755], [14.553, 6.908, 7.993], [4.002, 13.123, 14.117], [1.658, 12.217, 14.314], [11.072, 7.516, 8.209], [13.518, 10.666, 6.552], [1.492, 0.901, 13.452], [0.132, 1.452, 1.767], [3.639, 11.99, 3.034], [3.101, 8.52, 13.054], [1.57, 8.891, 1.419], [0.929, 14.462, 4.398], [0.579, 2.953, 5.738]], "Se": [[13.182, 5.487, 13.337], [8.96, 4.377, 11.312], [12.817, 6.792, 9.629], [3.641, 9.001, 0.211], [13.69, 2.984, 7.072], [0.188, 13.996, 13.617], [1.914, 15.048, 2.295], [13.802, 14.963, 4.522], [0.063, 7.093, 1.012], [11.325, 9.725, 7.332], [3.445, 3.72, 3.58], [13.922, 6.595, 5.687], [0.661, 2.625, 14.87]], "Te": [[13.746, 14.365, 8.39], [5.879, 12.357, 0.676], [6.822, 10.119, 13.407], [12.593, 4.901, 0.744], [12.278, 1.077, 14.184], [5.813, 3.661, 0.809], [9.746, 13.876, 1.936], [8.496, 6.532, 13.723], [2.389, 12.682, 7.573], [6.131, 4.916, 13.501], [0.365, 11.223, 1.256], [10.6, 0.085, 4.739], [7.335, 8.323, 0.389], [8.998, 7.662, 9.887], [10.652, 10.322, 11.152], [9.295, 3.273, 3.918], [0.143, 3.658, 3.241], [9.873, 2.259, 8.015], [12.03, 11.776, 3.045], [5.906, 6.979, 7.344], [5.14, 13.678, 4.598], [2.276, 4.849, 6.433], [10.574, 7.084, 2.846], [8.207, 0.661, 6.012], [5.353, 0.495, 10.134], [4.563, 12.152, 11.756], [14.081, 9.441, 12.841], [1.525, 11.915, 4.954], [1.227, 2.105, 11.072], [8.108, 10.643, 3.2], [9.285, 14.84, 9.053], [9.716, 12.313, 14.729], [7.048, 3.56, 8.966], [4.078, 5.592, 2.014], [11.162, 3.233, 10.497], [10.221, 5.495, 6.699], [3.368, 8.193, 7.245], [8.008, 12.194, 5.493], [4.125, 2.945, 11.759], [5.356, 8.392, 11.764], [4.798, 9.591, 3.629], [4.459, 10.843, 8.082], [8.111, 11.837, 10.182], [8.013, 2.177, 12.742], [6.791, 5.988, 4.837], [6.219, 14.672, 2.296], [2.363, 8.224, 3.835], [10.822, 12.552, 5.795], [12.158, 12.542, 12.022], [7.919, 14.234, 13.126], [10.641, 3.175, 14.876], [5.293, 1.939, 7.427], [3.956, 0.58, 14.311], [1.539, 10.526, 12.144], [10.061, 0.497, 11.739], [4.76, 4.957, 9.95], [5.736, 3.237, 4.811], [1.211, 5.243, 8.913], [8.84, 8.348, 4.639], [2.049, 0.843, 6.246], [12.036, 3.362, 3.522], [2.99, 14.158, 10.614], [11.072, 8.598, 13.331], [7.543, 9.517, 8.446], [13.399, 9.551, 4.059], [1.921, 6.278, 12.615], [13.658, 1.145, 10.38], [8.603, 5.307, 2.008], [6.25, 13.231, 8.438], [11.326, 10.143, 0.757], [14.01, 12.135, 9.99], [12.941, 0.14, 1.676], [0.398, 9.315, 7.862]]}}, "run_times": ["melt and quench on a learned NEP in LAMMPS, and an anneal on PET-MAD-S 1.6, 6 runs (100 atoms): 1,071 to 1,111 s each on 4 vCPUs (AMD EPYC).", "r²SCAN+rVV10 relaxation in VASP, 6 runs (100 atoms): 814 to 2,144 s each on 16 vCPUs (AMD EPYC, Intel Xeon).", "a step, with no result, 4 runs: 79 to 95 s each on 16 vCPUs (AMD EPYC, Intel Xeon).", "r²SCAN+rVV10 elastic constants in VASP, 6 runs (100 atoms): 1,236 to 1,979 s each on 16 vCPUs (AMD EPYC, Intel Xeon).", "HSE06 levels in VASP, 4 runs (100 atoms): 232 to 269 s each on 16 vCPUs (AMD EPYC, Intel Xeon).", "r²SCAN optical spectrum in VASP, 4 runs (100 atoms): 543 to 850 s each on 16 vCPUs (AMD EPYC, Intel Xeon)."]}